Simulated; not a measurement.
{"formula": "Y6Bi2SbSe3", "space_group": "C2/m", "property": "optical response and colour of a metal", "method": {"name": "r²SCAN+rVV10", "program": "dft", "known_error": "In our tests on 21 metals, its reflectance near 633 nm missed the measured one by 4 percentage points in the median, but by 19 to 28 in copper, TiN and AuAl₂, and in an earlier test by 38 in VN."}, "notes": ["The spectrum is that of independent particles, without local fields or spin–orbit coupling. The free electrons' damping isn't calculated, but taken as 0.1 eV. The transitions between bands are smeared by 0.1 eV, and their lifetimes, which would smooth peaks and dips, are left out.", "A reflectance is a flat surface's at normal incidence, and the colour is that of its mirror reflection in daylight. They and ε are means over polarisations. The film is free-standing and has that mean ε, and the sunlight is AM1.5G. The sphere is far smaller than the wavelength, and a value for a range is a mean over photon energy.", "The lowest plasmon is taken as the first energy at which ε₁ rises through zero with an ε₂ under 2, or under 5 if that zero is sharp. The strongest peak of energy loss can lie far higher. Over 8 eV ε₁ often grazes zero, so the plasmon can be many eV wide, and another zero could have counted. Its energy hasn't been tested against measurement."], "structure": {"cell": {"a": 18.486, "b": 4.247, "c": 8.482, "beta": 103.09}, "sites": [["Y", "4i", 0.1621, 0, 0.5943], ["Y", "4i", 0.1684, 0, 0.0721], ["Y", "4i", 0.4958, 0, 0.2541], ["Bi", "4i", 0.3331, 0, 0.6658], ["Sb", "2a", 0, 0, 0], ["Se", "2c", 0, 0, 0.5], ["Se", "4i", 0.3326, 0, 0.1658]], "relaxed_in": "r²SCAN+rVV10", "starting_structure": "a calculated one from the Alexandria database"}, "values": {"unscreened_plasma_energy_of_free_electrons_eV": 3.76, "least_unscreened_plasma_energy_over_polarisations_eV": 3.5, "polarisation_of_plasmon_and_onset": "in the direction in which the crystal conducts best", "lowest_plasmon_eV": 15.38, "interband_onset_eV": null, "reflectance_percent": {"450 nm": 36, "550 nm": 29, "633 nm": 29, "650 nm": 29}, "permittivity_at_633_nm": {"ε1": 5.4, "ε2": 6.6}, "interband_ε2": {"0.5 eV": 20, "0.75 eV": 11, "1 eV": 5.5, "1.25 eV": 5.7, "1.5 eV": 5.4, "2 eV": 6.4, "3 eV": 10, "5 eV": 9.5}, "colour_CIELAB": {"L*": 61, "a*": 3, "b*": -8, "C*": 9}, "sunlight_absorbed_by_an_opaque_piece_percent": 60, "daylight_through_a_10_nm_film_percent": 51, "width_of_hyperbolic_range_eV": 0.0, "absorption_of_a_small_sphere_in_water_um2_per_um3": {"400 to 700 nm": 13, "700 to 1350 nm": 14}, "mean_interband_ε2_from_800_to_2500_nm": 8.2}, "ground_state": {"method": "r²SCAN+rVV10", "program": "dft", "energy_above_hull_meV_per_atom": 19, "magnetic_order": "none"}, "notes_on_the_results": {"notes": ["The free electrons' plasma energy is 3.76 eV (4.0 perpendicular to the bc plane, 3.8 along b and 3.5 along c). The plasmon is given for light polarised in the direction in which the crystal conducts best. That polarisation's ε₁ first rises through zero at 1.33 eV, but with an ε₂ of 6.1 that is too damped to count as a plasmon. The lowest zero that is sharp, or has little loss, is the plasmon at 15.38 eV.", "Up to 8 eV, the mean ε₂ of the transitions between bands has local peaks of 10 at 3.0 eV and 9.5 at 5.0 eV. For light polarised in the direction in which the crystal conducts best, the ε₂ of the transitions between bands is already over 1 at 0.3 eV, the lowest energy that is looked at, so no onset is given. A clear window, in which it stays under 1 just above the plasmon, is looked for only where the plasmon lies under 5 eV.", "At 633 nm, depending on the polarisation, the reflectance runs from 27 to 32%, a contrast of 5 points.", "Between 0.5 and 5 eV, a small sphere of it in water absorbs with its most prominent peak at 1.18 eV, where its cross-section for each volume is 18 μm² per μm³ and ε is −2.9 + 6.4i for the polarisation that absorbs most. By 5 eV that cross-section has risen further, to 43. The sphere's plasmon needs ε₁ near −3.5 and a small ε₂.", "From 5.91 eV to 6.50 eV, ε₁ is negative for one polarisation and positive for another, and that is the widest of several such stretches. But to count as hyperbolic it has to be larger in size than ε₂ in both, and no such range is 0.05 eV wide. Within that stretch it comes nearest at 6.34 eV, where ε is −1.4 + 7.6i at 47° from a and 1.4 + 8.2i at 34° from c."]}, "run_times": {"this_property": ["r²SCAN+rVV10 single point with independent-particle optics (12 atoms, 200 k-points, 100-point k-mesh for the optics, 200 bands, k·p interpolation between the k-points): 77 s on 16 vCPUs (AMD EPYC)."]}}